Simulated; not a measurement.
{"formula": "UTe4Br5", "space_group": "P-1", "property": "surface energy and band edges", "of": {"face": "(0 0 1)", "termination": "Br, with Br at 0.42 Å and Br at 0.73 Å beneath it as cut"}, "method": {"name": "r²SCAN+rVV10 on a slab", "program": "dft", "known_error": "Magnets with a gap are untested, and on ten faces of other crystals ionisation energies were on average 0.8 eV too low in r²SCAN and 0.4 eV off in HSE06, and up to 1.7 and 1.1 too low."}, "notes": ["The slab was started in the crystal's magnetic order, and no other was tried at the face.", "Its f electrons can settle in other orbitals than the crystal's, which isn't checked directly. In our tests that moved a metal's surface energy by about 0.1 J/m², and made an oxide's far too high.", "Layers, chains or molecules can stay where the learned potential left them, with forces under the limit, so the outer atoms' moves are unsure.", "The moments are sizes, for each element's outermost atoms, however deep those lie. Each is within a sphere whose radius is about 0.4 of its atom's shortest bond, so a change in that bond at the face changes the value by that alone.", "The cut breaks no bond between nearest neighbours.", "The slab's atoms weren't shaken in DFT, so any distortion that orders the orbitals at the face may have been missed. In our tests with a U on six faces whose ions have a choice of orbitals, shaking lowered two surface energies, by 12 and 23%.", "The slab is bare and stoichiometric. A learned potential (PET-OMat) chose its cut and starting positions, from which r²SCAN+rVV10 relaxed it, with its middle held. A reconstruction may have been missed.", "The remaining notes are on the crystal's structure and ground state.", "A partly filled 5f shell has several states in r²SCAN, and a calculation can end in one that is up to 0.1 eV per atom above the lowest, with another gap and another ranking of the magnetic orders.", "The ground state's moments on uranium are the spins alone, without the orbital moments that spin–orbit coupling brings. The real moments on uranium, and their order, may be quite different, or they may vanish.", "r²SCAN puts the filled 5f levels of uranium too high and the empty ones too low, so the real gap may be much wider than r²SCAN's, as it was by 1.5 to 2 eV in our tests of three dioxides.", "With spin–orbit coupling a gap in r²SCAN+rVV10 is usually too narrow, so it needn't be nearer the real one than the gap without.", "r²SCAN+rVV10 can choose the wrong magnetic order, or give one to a crystal that really has none."], "caution": "The crystal's structure or ground state is in some doubt; see the notes after the results.", "structure": {"cell": {"a": 9.045, "b": 12.022, "c": 13.679, "alpha": 81.3, "beta": 75.89, "gamma": 78.96}, "sites": [["U", "2i", 0.0787, 0.283, 0.2608], ["U", "2i", 0.3748, 0.8057, 0.8042], ["Te", "2i", 0.0037, 0.7907, 0.1358], ["Te", "2i", 0.0023, 0.8511, 0.3132], ["Te", "2i", 0.2308, 0.3549, 0.7993], ["Te", "2i", 0.2283, 0.6746, 0.3857], ["Te", "2i", 0.3421, 0.3222, 0.5903], ["Te", "2i", 0.3815, 0.6057, 0.1967], ["Te", "2i", 0.4099, 0.8349, 0.3922], ["Te", "2i", 0.4626, 0.217, 0.8801], ["Br", "2i", -0.0052, 0.4875, 0.3602], ["Br", "2i", 0.0333, 0.8588, 0.8503], ["Br", "2i", 0.0394, 0.1332, 0.4322], ["Br", "2i", 0.1275, 0.4205, 0.0852], ["Br", "2i", 0.2633, 0.6693, 0.6846], ["Br", "2i", 0.291, 0.937, 0.9702], ["Br", "2i", 0.3408, 0.1144, 0.182], ["Br", "2i", 0.3595, 0.9739, 0.6453], ["Br", "2i", 0.3563, 0.3222, 0.3249], ["Br", "2i", 0.3764, 0.617, 0.9381]], "relaxed_in": "r²SCAN+rVV10", "starting_structure": "a measured one from the Crystallography Open Database", "slab": {"atoms": 80, "thickness_A": 26.4, "surface_cell": {"a": 9.04, "b": 12.02, "gamma": 79.0}}}, "values": {"surface_energy_J_per_m2": 0.15, "ionisation_energy_eV": 6.1, "electron_affinity_eV": 5.16, "gap_at_face_eV": 0.94, "tensile_surface_stress_averaged_over_directions_N_per_m": 0.2, "outer_atoms_move_out_from_slab_middle_A": {"Br": -0.4}, "moment_within_spheres_of_topmost_atoms_μB": {"U": 1.94}, "their_moment_within_spheres_in_the_crystal_μB": {"U": 1.94}}, "ground_state": {"method": "r²SCAN+rVV10", "program": "dft", "energy_above_hull_meV_per_atom": 0, "magnetic_order": "antiferromagnetic", "kind_of_order_is_decided_in_this_method": false}, "notes_on_the_results": {"notes": ["A calculation of the band edges in HSE06 failed.", "The values leave out spin–orbit coupling, which takes the crystal's gap from 0.94 to 0.83 eV, and can move both band edges.", "Another cut of this face gives 0.14 J/m².", "The remaining notes are on the crystal's structure and ground state.", "The magnetic order is undecided, since the lowest states are too close to rank with confidence.", "The gap depends on the order: in r²SCAN+rVV10 and on the same k-points, another state, with a net moment of 2.0 μB per formula unit, has a gap that is 0.05 eV narrower.", "The ground state's band edges weren't searched for again with spin–orbit coupling, so its gap with that may be too wide."]}, "run_times": {"this_property": ["The learned potential PET-OMat, first guess at the structure, which DFT may not use (40 atoms): 14 s on 4 vCPUs (AMD EPYC).", "The learned potential PET-OMat, screening and relaxations of candidate slabs, 3 runs (at most 96 atoms): from 59 s (1 face) to 7.3 min (12 faces) on 16 vCPUs (AMD EPYC), summing to 10 min.", "r²SCAN+rVV10 relaxation in a fixed cell, 10 runs (6 k-points, spin-polarised, cell with vacuum): from 7.1 min (40 atoms, 11 steps) to 54 min (80 atoms, 13 steps) on 16 vCPUs (Intel Xeon), summing to 3.5 h.", "r²SCAN+rVV10 relaxation in a fixed cell, 2 runs (120 atoms, 6 k-points, spin-polarised, cell with vacuum): 31 min (9 steps) and 34 min (11 steps) on 32 vCPUs (Intel Xeon).", "r²SCAN+rVV10 single point, 19 runs (spin-polarised): from 89 s (40 atoms, 4 k-points, cell with vacuum) to 25 min (80 atoms, 12 k-points, cell with vacuum) on 16 vCPUs, summing to 2.4 h.", "r²SCAN+rVV10 single point, 2 runs (120 atoms, 8 k-points, spin-polarised, cell with vacuum): 13 to 15 min each on 32 vCPUs (Intel Xeon).", "r²SCAN+rVV10 single point with band energies, 6 runs (spin-polarised): from 2.2 min (40 atoms, 8 k-points, bands at 1 k-point) to 21 min (80 atoms, 12 k-points, bands at 14 k-points, cell with vacuum) on 16 vCPUs (Intel Xeon), summing to 85 min.", "r²SCAN+rVV10 single point with band energies, 2 runs (120 atoms, 8 k-points, bands at 14 k-points, spin-polarised, cell with vacuum): 25 to 30 min each on 32 vCPUs (Intel Xeon).", "HSE06 single point with band energies, 2 runs (40 atoms, 4 k-points, bands at 1 k-point, spin-polarised): 1.8 to 2.6 h each on 32 vCPUs (Intel Xeon).", "PBEsol+U single point, 2 runs (40 atoms, 4 k-points, spin-polarised): 38 s to 13 min each on 16 vCPUs (AMD EPYC).", "PBEsol+U search for the lowest filling of the orbitals (40 atoms, 4 k-points, spin-polarised, light settings): 17 min on 16 vCPUs (Intel Xeon).", "HSE06 single point, unfinished, 4 runs (40 atoms, 4 k-points, spin-polarised, cell with vacuum): 5.0 h each on 32 vCPUs (Intel Xeon), summing to 20 h.", "HSE06 single point, with its SCF unconverged, 2 runs (80 atoms, 2 k-points, spin-polarised, cell with vacuum): 34 to 50 min each on 32 vCPUs (Intel Xeon).", "HSE06 single point, out of memory, 2 runs (80 atoms, 2 k-points, spin-polarised, cell with vacuum): 8 to 12 s each on 16 vCPUs (Intel Xeon).", "Together these used 1032 vCPU-hours.", "These runs were for 6 cuts of its faces together."]}}